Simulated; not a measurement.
{"formula": "Rb4K3AgF8", "space_group": "R-3m", "property": "electric field gradients and quadrupole couplings", "method": {"name": "r²SCAN", "program": "dft", "known_error": "In our tests on 74 crystals, 83 quadrupole couplings of various elements lay typically 10% from the measured ones, and within 25% four times in five, though small ones can be far off."}, "notes": ["The gradients are for atoms at rest. Vzz is the tensor's principal value of largest size. A coupling is the size of eQVzz/h, for the isotope's tabulated quadrupole moment Q (Stone, IAEA, INDC(NDS)-0833, 2021). A site's number counts its element's sites in the structure's order.", "The remaining notes are on the crystal's structure and ground state.", "r²SCAN puts Cu's and Ag's filled d levels too high, so such a compound's gap is typically 1 to 2 eV too narrow, and can close."], "values": {"sites": {"Rb1": {"Vzz_1e21_V_per_m2": -2.04, "asymmetry": 0.0, "isotope": "87Rb", "quadrupole_coupling_size_MHz": 6.6, "highest_NQR_line_MHz": 3.3}, "Rb2": {"Vzz_1e21_V_per_m2": -3.6, "asymmetry": 0.64, "isotope": "87Rb", "quadrupole_coupling_size_MHz": 11.6, "highest_NQR_line_MHz": 6.19}, "K": {"Vzz_1e21_V_per_m2": 1.48, "asymmetry": 0.48, "Vzz_axis": "at 52° to its shortest bond (to F)", "isotope": "39K", "quadrupole_coupling_size_MHz": 2.16, "highest_NQR_line_MHz": 1.12}, "Ag": {"Vzz_1e21_V_per_m2": 1.73, "asymmetry": 0.0}, "F1": {"Vzz_1e21_V_per_m2": -0.013, "asymmetry": 0.03}, "F2": {"Vzz_1e21_V_per_m2": 3.12, "asymmetry": 0.01}}}, "structure": {"cell": {"a": 7.654, "c": 18.755}, "sites": [["Rb", "3a", 0, 0, 0], ["Rb", "9e", 0.5, 0, 0], ["K", "9d", 0.5, 0, 0.5], ["Ag", "3b", 0, 0, 0.5], ["F", "6c", 0, 0, 0.2447], ["F", "18h", 0.1629, 0.8371, 0.5763]], "relaxed_in": "r²SCAN", "starting_structure": "a calculated one from the Alexandria database"}, "ground_state": {"method": "r²SCAN", "program": "dft", "energy_above_hull_meV_per_atom": 27, "magnetic_order": "none"}, "notes_on_the_results": {"notes": ["The remaining notes are on the crystal's structure and ground state.", "The crystal's relaxation began in space group C2/m with 16 atoms in the primitive cell, and ended within 0.03 Å of the higher symmetry of space group R-3m."]}, "run_times": {"this_property": ["r²SCAN single point with electric field gradients (16 atoms, 5×5×5 k-mesh): 9 s on 16 vCPUs (AMD EPYC)."]}}